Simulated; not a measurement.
{"what": "The least recoil energy that knocks InF off a surface, as in sputtering and in the ion step of plasma atomic layer etching", "surface": "fluorinated bixbyite In₂O₃(111), with 10.1 F per nm²", "kick": "It's given to the group InF, led by its In, with ligands that it shared with its neighbours, along the outward normal. All its atoms get the same velocity, whereas a real collision usually hits one. Of a recoil of the In alone, only 86% would be the motion of the group as a whole, so its threshold could be quite different.", "series": "Other records change the material, its ending, the modifier, its coverage, the kicked atoms or the angle.", "method": "Born–Oppenheimer molecular dynamics in plane-wave PAW DFT, with r²SCAN in VASP, a cutoff of 400 eV and no dipole correction. It has Γ alone, Gaussian smearing of 0.08 eV, whose free energy it follows, and the PAW files F, In_d and O.", "search": "The kicked atoms are given one common velocity, and the rest start still, at 0 K. Velocity Verlet moves them on VASP's forces, with no thermostat and a time step that keeps each move under about 0.1 Å. As bonds stretch, the electrons are solved again from spin-polarised starts, and a lower state is taken. A trial near the threshold then goes back to about where that state became the lower. The energy that it still gains is added to the outward motion of the kicked atoms and their ligands. A trial ends once the leading atom has turned back, or has come clear, with whatever it carries, by 2.5 Å more than the covalent radii's sum and at least 4 Å, or by 0.8 Å less once it's over the whole slab and pulled by under 0.2 eV/Å. One that does neither in 1.6 ps or 700 steps, or that nears the slab's next image, counts as not leaving. One that is clear counts as leaving if it has energy to spare. That is its kinetic energy along the normal, less the binding that remains and the numerical drift of the total energy, of which a hot molecule, or one with atoms that weren't kicked, is charged only its rise's share. The binding comes from the slab and the fragment calculated apart, each neutral and as it stands. Kicks are tried until one that takes it off and one that doesn't lie within 6%. That assumes that a stronger kick never does less, which can fail where the atom runs into others or can take them with it. Where that seemed likely, a weaker kick was tried too.", "limits": "This is one site and one direction, and counts only the first flight. What leaves is taken to be neutral, and the electrons stay in their lowest state that was found. Their total spin is free to change, which a real flight may be too quick for, and would then cost more. There are no vibrations, which would spread the threshold, and no spin–orbit coupling, which would lower it for a heavy open-shell atom. It isn't the ion energy at which sputtering begins, since an ion passes on only part of its energy, and that has to be turned outwards.", "check_against_measurements": "Three thresholds in r²SCAN were checked against electron-beam damage. A threshold's largest part is the energy to free an atom, which was checked by 24 elements' cohesive energies, without zero-point or spin–orbit terms. In r²SCAN those are a mean of 0.36 eV (6%) off, and the differences between elements 0.51 eV (25%), of which 94% have the right sign. The three thresholds meet the marks that were set beforehand, and those differences miss theirs, of 20%. Neither check has a surface of this sort, so it's unchecked.", "slab": "In₄₈F₁₈O₆₃, over 178 Å². The slab was cut from the bulk crystal, with 3 trilayers, of which the lowest is held. Some of the top layer's O were each exchanged for two F, at places that were sought with the learned potential PET-MAD and ranked in r²SCAN+rVV10. That layer is a disordered oxyfluoride, with one F in nine below the plane of its In. Its back is bare and relaxed. The ending has many forms. This is the lowest that a search found in this cell, and an adsorbate may bring about a lower one. The slab's highest filled level lies in its lower half, about 0.3 eV inside the upper half's gap. Its lattice is r²SCAN+rVV10's, from our DFT code. Its free atoms were relaxed in r²SCAN in VASP, to a largest force of 0.03 eV/Å.", "threshold_in_r²SCAN": {"eV": 11.7, "between_eV": [11.16, 11.77], "found": "where the spare energy vanishes, by interpolation", "the_In_leaves_just_above_it_as": "InF₄"}, "doubts": ["Some of these results are doubtful; see the notes after them."], "the_kicked_atoms": {"about": "In r²SCAN, before the kick. Bonds are judged by distance, up to 1.25 times the covalent radii's sum, but none is counted between a compound's cations, and only one for an H on a non-metal. Bader's charges scatter by about 0.1 e between like atoms.", "kicked_mass_Da": 133.8, "depth_of_the_In_under_the_highest_atom_Å": 1.32, "bonds_to_the_rest_Å": {"In–O": [2.12, 2.14], "In–F": [2.17, 2.17, 2.34], "F–In": [2.28]}, "bonds_within_the_group_Å": {"In–F": [2.08]}, "Bader_charges_e": {"the_kicked_In": 2.08, "the_whole_group": 1.33, "mean_of_the_atoms_that_hold_it": {"F": -0.75, "In": 2.02, "O": -1.25}}, "the_slab's_gap_on_these_k_points_eV": 1.49}, "frozen_removal_energy": {"about": "The energy to take the kicked atoms far away with every atom frozen, theirs and the slab's, as single points on the r²SCAN structure. The slab and the free atoms are each neutral, and each the lowest that a few starting spins led to. The other methods start from r²SCAN's electronic states, and only rVV10 has long-range dispersion. Nothing relaxes, so it's more than a desorption energy.", "eV": {"r²SCAN": 9.66, "r²SCAN+rVV10": 10.02, "PBEsol": 9.01, "RPBE": 7.24, "HSE06": 9.65}, "the_methods": "agree that it costs energy", "spread_eV": 2.78, "spread_%_of_r²SCAN's": 28.8, "moments_in_r²SCAN_μB": {"free InF": 0, "the slab that is left": 1.99}}, "trials_in_r²SCAN": [{"kick_eV": 11.16, "outcome": "InF₄ comes clear, but would fall back", "after_fs": 230, "steps_calculated": 89, "highest_rise_of_the_group's_centre_Å": 4.87, "kinetic_energy_along_the_normal_eV": 1.74, "binding_that_remains_eV": 2.43, "spare_eV": -0.89, "drift_of_the_total_energy_%_of_the_kick": 2.9}, {"kick_eV": 11.77, "outcome": "InF₄ leaves", "after_fs": 209, "steps_calculated": 84, "highest_rise_of_the_group's_centre_Å": 4.77, "kinetic_energy_along_the_normal_eV": 2.21, "binding_that_remains_eV": 1.96, "spare_eV": 0.06, "drift_of_the_total_energy_%_of_the_kick": 2.5}, {"kick_eV": 12.42, "outcome": "InF₄ leaves", "after_fs": 192, "steps_calculated": 80, "highest_rise_of_the_group's_centre_Å": 4.72, "kinetic_energy_along_the_normal_eV": 2.69, "binding_that_remains_eV": 1.92, "spare_eV": 0.57, "drift_of_the_total_energy_%_of_the_kick": 2.5}, {"kick_eV": 13.1, "outcome": "InF₄ leaves", "after_fs": 186, "steps_calculated": 80, "highest_rise_of_the_group's_centre_Å": 4.78, "kinetic_energy_along_the_normal_eV": 3.09, "binding_that_remains_eV": 1.89, "spare_eV": 0.98, "gained_by_changes_of_spin_state_eV": 0.01, "drift_of_the_total_energy_%_of_the_kick": 2.5}, {"kick_eV": 13.82, "outcome": "InF₄ leaves", "after_fs": 217, "steps_calculated": 94, "highest_rise_of_the_group's_centre_Å": 5.47, "kinetic_energy_along_the_normal_eV": 2.67, "binding_that_remains_eV": 2.13, "spare_eV": 0.31, "drift_of_the_total_energy_%_of_the_kick": 2.6}], "the_slowest_flight_that_left": {"about": "In r²SCAN, after the kick of 11.77 eV. The rise, the kinetic energy and the pull are along the normal, for the centre of mass of the kicked atoms with any ligands that hung on them, less any that have broken away. Their moment is that within the PAW spheres, which hold only part of it.", "columns": ["fs", "rise_Å", "kinetic_energy_eV", "the_cell's_potential_energy_eV", "pull_back_eV_per_Å", "moment_μB"], "rows": [[14.14, 0.57, 10.39, 1.26, 3.66, 0.0], [26.03, 1.01, 8.85, 2.38, 3.28, 0.0], [41.62, 1.54, 7.21, 3.76, 3.02, 0.0], [57.14, 2.02, 5.78, 4.63, 2.92, 0.0], [75.17, 2.5, 4.58, 5.52, 1.85, 0.0], [95.58, 3.0, 3.59, 6.2, 2.39, 0.0], [120.39, 3.5, 2.05, 6.53, 3.44, 0.0], [155.01, 4.04, 1.55, 6.97, 1.44, 0.0], [189.98, 4.52, 1.28, 8.44, -0.17, 0.0]], "hardest_pull_eV_per_Å": 3.66, "at_a_rise_of_Å": 0.57, "as_InF₄_comes_clear": {"angle_from_the_normal_deg": 13, "kinetic_energy_of_its_sideways_motion_eV": 0.12, "kinetic_energy_of_its_rotation_and_vibration_eV": 1.1, "kinetic_energy_of_the_slab_eV": 0.67, "largest_move_of_an_atom_of_the_slab_Å": 0.58}}, "tests_of_the_method": {"The frozen removal energy in r²SCAN on a shifted 2×2 mesh": {"eV": 9.67, "difference_eV": 0.01, "difference_%": 0.1}}, "structure": {"about": "In Å, with atoms counted from 0.", "cell": [[14.324, 0.0, 0.0], [-7.162, 12.405, 0.0], [0.0, 0.0, 22.9]], "symbols": ["O", "O", "O", "O", "O", "O", "O", "O", "O", "O", "O", "O", "In", "In", "In", "In", "In", "In", "In", "In", "In", "In", "In", "In", "In", "In", "In", "In", "O", "O", "O", "O", "O", "O", "O", "O", "O", "O", "O", "O", "O", "O", "O", "O", "O", "O", "O", "O", "O", "O", "O", "O", "In", "In", "In", "In", "In", "In", "In", "In", "In", "In", "In", "In", "In", "In", "In", "In", "O", "O", "O", "O", "O", "O", "O", "O", "O", "O", "O", "O", "O", "O", "O", "O", "O", "O", "O", "O", "O", "O", "F", "O", "In", "In", "In", "In", "In", "In", "In", "In", "In", "In", "In", "In", "In", "In", "In", "In", "O", "F", "O", "F", "F", "O", "O", "F", "F", "F", "F", "F", "F", "F", "F", "F", "F", "F", "F", "F", "F"], "positions": [[1.769, 9.211, 2.0], [-0.072, 6.263, 2.0], [-1.705, 9.331, 2.0], [3.417, 6.01, 2.369], [-3.668, 6.436, 2.37], [0.243, 12.359, 2.369], [1.933, 3.287, 2.508], [9.039, 9.083, 2.508], [10.505, 0.03, 2.508], [7.343, 6.12, 2.468], [8.788, 2.981, 2.468], [5.347, 3.3, 2.468], [3.259, 8.071, 2.965], [6.966, 1.944, 2.857], [-1.804, 5.543, 2.966], [5.36, 5.396, 2.857], [9.152, 5.06, 2.857], [-1.462, 11.191, 2.966], [7.268, 8.181, 3.105], [-0.003, 8.268, 2.784], [3.6, 2.203, 3.105], [10.611, 2.016, 3.104], [-3.327, 8.433, 3.094], [0.326, 2.225, 3.333], [1.802, 11.065, 3.093], [-5.4, 11.005, 3.333], [5.066, 11.575, 3.333], [1.517, 5.307, 3.093], [6.798, 10.41, 3.373], [12.776, 1.308, 3.37], [1.904, 0.682, 3.372], [5.116, 0.781, 3.595], [5.277, 7.579, 3.595], [11.084, 4.04, 3.595], [-3.326, 10.585, 3.854], [3.665, 9.989, 3.854], [-0.346, 4.232, 3.854], [-1.633, 7.364, 4.07], [0.03, 10.132, 4.069], [1.596, 7.308, 4.069], [8.797, 5.146, 4.939], [7.244, 2.191, 4.935], [5.431, 5.051, 4.949], [10.557, 1.812, 5.228], [3.438, 2.37, 5.228], [7.461, 8.168, 5.253], [1.98, 11.611, 5.377], [1.901, 4.915, 5.386], [-3.931, 8.284, 5.385], [0.313, 1.998, 5.52], [-5.605, 11.153, 5.505], [5.315, 11.672, 5.482], [10.513, 4.029, 5.78], [6.875, 10.192, 5.863], [5.363, 1.278, 5.75], [12.585, 1.341, 5.811], [2.057, 0.85, 5.897], [5.608, 7.084, 5.828], [0.006, 4.19, 6.01], [7.158, 4.071, 5.973], [3.561, 10.321, 5.997], [-3.58, 10.287, 5.994], [3.769, 4.294, 6.153], [0.253, 10.482, 6.159], [8.922, 6.934, 6.184], [1.763, 6.998, 6.133], [-2.069, 7.382, 6.135], [8.742, 1.151, 6.142], [-0.283, 6.329, 6.625], [-1.581, 9.47, 6.603], [1.818, 9.056, 6.763], [5.188, 9.047, 6.559], [-1.939, 3.398, 6.586], [-3.222, 12.323, 6.531], [3.797, 6.476, 6.779], [10.79, 5.912, 6.801], [6.849, 0.108, 6.717], [5.467, 3.086, 6.928], [7.083, 5.882, 7.02], [8.915, 3.224, 6.985], [1.84, 0.873, 8.039], [7.199, 10.462, 7.996], [12.797, 0.937, 7.927], [-3.814, 10.158, 8.181], [3.731, 10.783, 8.09], [0.167, 4.06, 8.19], [8.82, 7.528, 8.244], [9.091, 0.816, 8.22], [3.271, 4.162, 8.244], [0.171, 10.57, 8.581], [1.687, 6.513, 8.36], [-2.033, 7.453, 8.55], [-3.608, 12.235, 8.743], [-0.365, 6.175, 8.843], [5.341, 9.491, 8.806], [-1.691, 9.469, 8.788], [1.998, 9.57, 8.975], [-1.577, 2.951, 8.729], [7.146, 0.216, 8.928], [0.131, 0.026, 8.88], [10.525, 6.443, 9.011], [3.769, 6.386, 8.977], [10.925, 0.174, 9.146], [7.401, 5.918, 9.135], [1.691, 3.747, 9.624], [9.136, 2.889, 9.124], [4.916, 3.066, 8.998], [8.786, 9.367, 9.23], [5.221, 1.035, 9.116], [5.342, 5.105, 9.709], [9.253, 4.927, 9.479], [-2.168, 4.948, 9.419], [-2.176, 11.009, 10.081], [3.599, 8.403, 9.513], [11.055, 2.204, 9.68], [3.169, 2.467, 10.339], [5.798, 7.377, 8.656], [7.448, 6.695, 10.946], [0.274, 5.11, 10.553], [-5.401, 11.443, 10.053], [-4.037, 8.252, 10.323], [2.825, 5.341, 10.56], [2.417, 11.277, 10.304], [0.248, 8.192, 9.62], [7.93, 1.529, 10.409], [6.939, 9.278, 10.247], [0.119, 2.054, 9.991], [7.035, 3.515, 9.094], [5.581, 11.677, 10.033]], "held_atoms": [0, 1, 2, 3, 4, 5, 6, 7, 8, 9, 10, 11, 12, 13, 14, 15, 16, 17, 18, 19, 20, 21, 22, 23, 24, 25, 26, 27, 28, 29, 30, 31, 32, 33, 34, 35, 36, 37, 38, 39], "kicked_atoms": [104, 115], "direction_of_the_kick": [0, 0, 1], "moves_of_over_0.2_Å_by_the_end_of_the_trial_at_11.77_eV": {"O 82": [0.18, 0.08, 0.18], "O 85": [-0.15, 0.08, 0.27], "O 88": [0.27, 0.2, 0.18], "F 90": [0.01, 0.0, 0.29], "In 99": [0.02, -0.25, 0.02], "In 104": [-0.48, 0.17, 4.59], "In 106": [0.15, 0.13, 0.09], "F 109": [0.05, 0.11, 0.49], "F 111": [0.14, 0.15, 0.46], "F 112": [0.18, 0.08, -0.06], "F 115": [-2.16, 1.75, 5.91], "F 117": [0.49, 0.29, -0.12], "F 118": [-0.57, 0.0, 4.0], "F 120": [0.25, 0.03, -0.05], "F 121": [-0.01, -0.54, 2.68], "F 124": [-0.19, 0.12, -0.09], "F 126": [1.26, 0.22, 3.2], "F 127": [0.04, 0.21, 0.06]}}, "notes_on_the_results": {"doubts": ["At 11.77 eV, InF₄ came clear with no moment, though it has an odd number of electrons when neutral. So it's probably an ion there, and the binding that remains, 1.96 eV (17% of the kick), includes the cost of making it neutral. As an ion, it may leave after a weaker kick."]}, "run_times": ["r²SCAN relaxation in VASP (129 atoms): 1,942 s on 32 vCPUs (AMD EPYC).", "single point in VASP (r²SCAN), 9 runs (124 to 129 atoms): 240 to 3,441 s each on 32 vCPUs (AMD EPYC, Intel Xeon).", "single points of a free atom or molecule in VASP, in several spin states (r²SCAN), 6 runs (2 to 5 atoms): 138 to 488 s each on 16 vCPUs (AMD EPYC, Intel Xeon).", "a leg of a r²SCAN trajectory in VASP, 21 runs (129 atoms): 804 to 5,425 s each on 32 vCPUs (AMD EPYC, Intel Xeon).", "single points in VASP (r²SCAN, r²SCAN+rVV10, PBEsol, RPBE), 2 runs (127 to 129 atoms): 334 to 3,330 s each on 32 vCPUs (AMD EPYC).", "single points of a free atom or molecule in VASP, in several spin states (r²SCAN, r²SCAN+rVV10, PBEsol, RPBE) (2 atoms): 96 s on 16 vCPUs (AMD EPYC).", "r²SCAN single point in VASP, with Bader's charges by critic2 (129 atoms): 321 s on 32 vCPUs (Intel Xeon).", "single points in VASP (r²SCAN, HSE06), 2 runs (127 to 129 atoms): 1,727 to 7,795 s each on 32 vCPUs (AMD EPYC, Intel Xeon).", "single points of a free atom or molecule in VASP, in several spin states (r²SCAN, HSE06) (2 atoms): 91 s on 16 vCPUs (AMD EPYC)."]}